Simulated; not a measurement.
{"series": "SiBr2(CH3)2* → SiBr2CH3* + CH3*, on the clean faces of conductors", "what_changes": "the face", "about": "These values are gathered from the members' own records, and the series may have further members that aren't given here. A pair of members is compared in the methods that have both. The methods disagree on it if two put it in opposite orders, each by more than any stated margin, and it's otherwise too close to tell if one is within that margin. Signs are counted likewise. A percentage is null where the mean size is within the margin. Agreement between methods doesn't show that they're right.", "quantities": [{"quantity": "the reaction's energy, in eV", "methods_and_checks": ["Plane-wave PAW DFT. rev-vdW-DF2 made the structures and vibrations, from starts that learned potentials proposed, and r²SCAN+rVV10, optB88-vdW and RPBE are single points on those structures. optB88-vdW is close kin to rev-vdW-DF2, so their agreement shows little, and RPBE has no dispersion, so it binds large fragments too weakly. A star marks what is adsorbed. Each fragment is alone in its cell on a clean face, where a film that grows is crowded and rough. Energies are electronic, with no zero-point energy unless they say so. Against 9 binding energies of H, O and small molecules on Ru, Rh and Ir, derived from measurements, the mean absolute error was 0.33 eV (29% of the mean size) in rev-vdW-DF2, 0.49 (43%) in r²SCAN+rVV10, 0.33 (29%) in optB88-vdW and 0.29 (25%) in RPBE. In rev-vdW-DF2, all of them were too strong. RPBE's error is mostly that of NH₃ and two alkanes, which it binds too weakly or not at all. In rev-vdW-DF2, 7 differences between them of over 0.2 eV (0.61 on average) were 25% off, and 100% had the right sign. So rev-vdW-DF2 missed our pass mark (0.2 eV and 25%, with differences under 50% off and 85% right in sign). Trends between faces are barely tested. No measured case had a halogen, a precursor or a large ligand, or was on Mo or a compound."], "members": [{"member": "Mo(110)", "note": "SiBr2(CH3)2* is taken as it lands from the gas, with no full bond from its Si to the slab. A form with one may be much lower, and may be the one in which it lands on another face.", "rev-vdW-DF2": -0.21, "r²SCAN+rVV10": -0.12, "optB88-vdW": -0.11, "RPBE": 0.34}, {"member": "W(110)", "note": "SiBr2(CH3)2* is taken as it lands from the gas, with no full bond from its Si to the slab. A form with one may be much lower, and may be the one in which it lands on another face.", "rev-vdW-DF2": -1.62, "r²SCAN+rVV10": -1.83, "optB88-vdW": -1.44, "RPBE": -1.23}], "agreement": {"margin": 0.05, "all methods but RPBE": {"on_each_member's_sign": {"agree": 2, "disagree": 0}, "on_each_pair's_order": {"agree": 1, "disagree": 0}}, "all methods": {"on_each_member's_sign": {"agree": 1, "disagree": 1}, "on_each_pair's_order": {"agree": 1, "disagree": 0}}, "r²SCAN+rVV10 against rev-vdW-DF2": {"on_each_member's_sign": {"agree": 2, "disagree": 0}, "on_each_pair's_order": {"agree": 1, "disagree": 0}, "mean_difference": -0.06, "mean_absolute_difference_as_percent_of_the_mean_size": 16.4, "mean_absolute_difference_in_changes_between_members_as_percent_of_their_mean_size": 21.3}, "optB88-vdW against rev-vdW-DF2": {"on_each_member's_sign": {"agree": 2, "disagree": 0}, "on_each_pair's_order": {"agree": 1, "disagree": 0}, "mean_difference": 0.14, "mean_absolute_difference_as_percent_of_the_mean_size": 15.3, "mean_absolute_difference_in_changes_between_members_as_percent_of_their_mean_size": 5.7}, "RPBE against rev-vdW-DF2": {"on_each_member's_sign": {"agree": 1, "disagree": 1}, "on_each_pair's_order": {"agree": 1, "disagree": 0}, "mean_difference": 0.47, "mean_absolute_difference_as_percent_of_the_mean_size": 51.4, "mean_absolute_difference_in_changes_between_members_as_percent_of_their_mean_size": 11.3}}}, {"quantity": "the barrier, as the rise from the reactants to the highest of them, the top and the products, in eV", "methods_and_checks": ["Plane-wave PAW DFT. rev-vdW-DF2 made the structures and vibrations, from starts that learned potentials proposed, and r²SCAN+rVV10, optB88-vdW and RPBE are single points on those structures. optB88-vdW is close kin to rev-vdW-DF2, so their agreement shows little, and RPBE has no dispersion, so it binds large fragments too weakly. A star marks what is adsorbed. Each fragment is alone in its cell on a clean face, where a film that grows is crowded and rough. Energies are electronic, with no zero-point energy unless they say so. Against 15 barriers of small molecules on Ru, Rh, Ir and NiAl, derived from measurements (three are those of functionals that match molecular beams, one of them RPBE), the mean absolute error was 0.41 eV (46% of the mean size) in rev-vdW-DF2, 0.50 (55%) in r²SCAN+rVV10, 0.35 (39%) in optB88-vdW and 0.16 (18%) in RPBE. On average rev-vdW-DF2 put the 7 from the gas 0.56 eV (77%) too low, the 5 splittings on the surface 0.29 eV (31%) too low and the 3 recombinations 0.28 eV (22%) too high. In rev-vdW-DF2, 29 differences between them of over 0.2 eV (0.87 on average) were 58% off, and 86% had the right sign. So rev-vdW-DF2 missed our pass mark (0.2 eV and 25%, with differences under 50% off and 85% right in sign). RPBE met it. Trends between faces are barely tested. No measured case had a halogen, a precursor or a large ligand, or was on Mo or a silicide."], "members": [{"member": "Mo(110)", "note": "On the lowest proposed path DFT couldn't converge this step's saddle, so the barrier is only an estimate, which may be too high or too low. Further bonds part past its top. SiBr2(CH3)2* is taken as it lands from the gas, with no full bond from its Si to the slab. A form with one may be much lower, and may be the one in which it lands on another face. ", "rev-vdW-DF2": 0.13, "r²SCAN+rVV10": 0.14, "optB88-vdW": 0.16, "RPBE": 0.34}, {"member": "W(110)", "note": "On the lowest proposed path DFT couldn't converge this step's saddle, so the barrier is only an estimate, which may be too high or too low. Further bonds part past its top. SiBr2(CH3)2* is taken as it lands from the gas, with no full bond from its Si to the slab. A form with one may be much lower, and may be the one in which it lands on another face. ", "r²SCAN+rVV10": 0.43, "optB88-vdW": 0.54, "RPBE": 0.73}]}]}